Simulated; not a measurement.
{"step": "Rh(CH2CHCH2)3* → Rh(CH2CHCH2)2(CH2CHCH)* + H*", "covered_by": "CO*, 13 in the cell, or 7.3 a nm²", "face": "Rh(211)", "about": "Part of a network of reactions for the thermal atomic layer deposition of Rh on itself. The slab was cut from the crystal at rev-vdW-DF2's lattice (a = 3.811 Å), and is 8.4 Å thick, with its lowest 50% of atoms held. It has (111) terraces three atoms wide, between (100) steps. In rev-vdW-DF2's tests of this slab with Cl, CO and an adatom, a finer k-mesh than the energies' moved an energy of adsorption by up to 0.02 eV (1.3%), a wider cell (where the site was the same) by 0.006 eV (0.4%), and more held layers by 0.03 eV (1.7%), where the percentages are of those energies' mean size. The clean slab has no moment in rev-vdW-DF2, but r²SCAN+rVV10 has a magnetic state that is 2 meV an atom lower, which isn't used.", "method": "Plane-wave PAW DFT in our DFT code. rev-vdW-DF2 made the structures and vibrations, from starts that learned potentials proposed, and r²SCAN+rVV10, optB88-vdW and RPBE are single points on those structures. optB88-vdW is close kin to rev-vdW-DF2, so their agreement shows little. RPBE has no dispersion, so it binds large fragments too weakly, to the slab and to each other. A star marks what is adsorbed. Energies are electronic, with no zero-point energy unless they say so. PET-MAD ran with D3 dispersion. The slab is Rh120, with its lowest 60 atoms held, in a cell of 1.78 nm² by 25 Å, with a dipole correction. Its k-mesh is 2×2 shifted for structures and 2×2 shifted for energies, which are extrapolated from a Gaussian smearing of 0.2 eV. Each energy had a search for lower electronic states. rev-vdW-DF2's also tested for a magnet, and the other methods have spin only where it found one. In a bond or a structure the slab's atoms are marked (s) and the layer's (l), and z is from the slab's highest atom under the layer alone. Atoms count as bonded within 1.22 times the sum of their covalent radii plus 0.1 Å, and hollows of different stacking aren't told apart. Wavenumbers are with the slab held still, so by the reduced mass the stretch of a bond to one of its atoms is too low, by up to about half where that atom is much the lighter. The layer is held still too, so the stretch of a heavy atom's bond to one of its light atoms can be several times too low. The layer's copies are spectators, and whatever the equation names is added to them. Every structure has that same count, which stay whole on the slab but are arranged anew, and its energy is taken against the layer alone, as its own search arranged it, which needn't be the lowest way. What is added can squeeze the spectators into the rest of a small cell, which can cost more than on a wide face at this coverage. Only a metal atom that is added, bare or in a complex, may bond to spectators, and not if one of its ligands is their like. Any other bond to one counts as another species, and so as another step. Whether such a layer would form, or last at a process's temperature, isn't tested here. Each reactant and product is at its lowest found, in a cell of its own with the whole layer. But Rh(CH2CHCH2)3* was sought by landing the free molecule, so a lower form may lie behind a barrier. A path may pass through such a form, and the values still count from the given one.", "the_layer_alone_in_rev-vdW-DF2": {"copies_by_their_bonds": {"C to 2 Rh": 9, "C to 3 Rh": 4}}, "search": "The learned potential PET-MAD began 18 scans and 40 guesses with the bonds half made, tried tops in 112 further arrangements of the spectators, and refined the lowest. DFT tried 3 of its lowest paths, and a lower one may exist. Moves between sites, of the spectators too, are taken to be faster than the step.", "known_errors": ["Against 15 barriers of small molecules on Ru, Rh, Ir and NiAl, derived from measurements (three are those of functionals that match molecular beams, one of them RPBE), the mean absolute error was 0.41 eV (46% of the mean size) in rev-vdW-DF2, 0.50 (55%) in r²SCAN+rVV10, 0.35 (39%) in optB88-vdW and 0.16 (18%) in RPBE. On average rev-vdW-DF2 put the 7 from the gas 0.56 eV (77%) too low, the 5 splittings on the surface 0.29 eV (31%) too low and the 3 recombinations 0.28 eV (22%) too high. In rev-vdW-DF2, 29 differences between them of over 0.2 eV (0.87 on average) were 58% off, and 86% had the right sign. So rev-vdW-DF2 missed our pass mark (0.2 eV and 25%, with differences under 50% off and 85% right in sign). RPBE met it. Trends between faces are barely tested. No measured case had a halogen, a precursor or a large ligand, or was on Mo or a silicide.", "In all 26 whole reactions that were checked against tabulated enthalpies (of metal halides, carbonyls and RuO₄), all four methods put the way from the gaseous precursor to the film too far uphill, by a mean 1.6 to 1.9 eV a molecule (47% to 57% of the mean size). Their spread doesn't show this error, and how it's shared among the steps is unknown.", "That check is of clean faces. Among spectators only two values were checked, water's binding among O on Ru and CO's barrier to burning among O on Rh (with 0.44 of a layer, against the measured 0.5), and the mean absolute error was 0.18 eV (20% of the mean size) in rev-vdW-DF2, 0.33 (37%) in r²SCAN+rVV10, 0.18 (21%) in optB88-vdW and 0.27 (30%) in RPBE. These are too few for a pass.", "A lower arrangement may exist. A fragment that is no step's reactant has seldom had such a start.", "Of 161 random states and tops on covered faces, a search twice as long from another seed found one lower by over 0.1 eV for 29 (18%), by 1.12 eV at most, and only a higher one for 25. It found one for 1 of the 2 that had none.", "In 14 random cases with no spin in the narrower cells, VASP's r²SCAN+rVV10 gave the saddles' heights over their two ends within 0.008 eV of this program's on average (1.0% of their mean size), and 0.04 eV at worst."], "outcome": "The top is a saddle that was converged on DFT's forces, with a negative curvature along its mode. DFT relaxations from its two sides gave the structures before and after it. Those could stop at 0.05 eV/Å, so either may be a shelf and no true minimum.", "top_above_the_reactants_eV": {"covered": {"rev-vdW-DF2": 0.83, "r²SCAN+rVV10": 0.82, "optB88-vdW": 1.1, "RPBE": 1.23, "range": "0.41 eV, 41% of their mean size (0.28 eV without RPBE)"}, "clean": {"rev-vdW-DF2": 0.48, "r²SCAN+rVV10": 0.53, "optB88-vdW": 0.54, "RPBE": 0.63}}, "top_above_the_free_molecule_eV": {"covered": {"rev-vdW-DF2": -1.69, "r²SCAN+rVV10": -2.43, "optB88-vdW": -1.4, "RPBE": 2.9, "range": "5.33 eV, 253% of their mean size (1.03 eV without RPBE)", "signs": "differ, but only by RPBE's"}, "clean": {"rev-vdW-DF2": -3.81, "r²SCAN+rVV10": -4.45, "optB88-vdW": -3.62, "RPBE": -1.06}}, "rise_of_the_top_from_the_clean_face_eV": {"rev-vdW-DF2": 2.13, "r²SCAN+rVV10": 2.03, "optB88-vdW": 2.22, "RPBE": 3.96, "range": "1.93 eV, 75% of their mean size (0.19 eV without RPBE)", "signs": "agree"}, "rates": {"about": "By transition-state theory, at kT/h over the highest in free energy of the top and the two sides, with no tunnelling, diffusion or count of equivalent paths. Where two fragments meet, a constant is per site, and is to be multiplied by both coverages. The adsorbate's atoms vibrate harmonically on a rigid slab, with imaginary modes and those under 50 cm⁻¹ raised to that, which understates the entropy of what is loosely bound. They leave out the layer's own vibrations and the entropy of its arrangements. The products apart have no energy here, so no rise to them is counted.", "°C": [200, 300, 400], "forward": {"rev-vdW-DF2_zero_point_change_to_the_top_eV": -0.15, "rev-vdW-DF2_prefactor_over_the_top_at_300_°C_per_s": "2.2e+12", "log10_rate_constant_per_s": {"rev-vdW-DF2": [5.0, 6.3, 7.2], "r²SCAN+rVV10": [5.2, 6.4, 7.4], "optB88-vdW": [2.2, 4.0, 5.3], "RPBE": [0.8, 2.8, 4.3], "range": [4.4, 3.6, 3.1], "range_without_RPBE": [3.0, 2.4, 2.1]}}, "from_the_gas": {"about": "Of an ideal gas that is trapped at every collision, and then either leaves or takes this step, on 15 sites a nm². It assumes a free way to where the path begins, which may be a ready hole in the layer, so the real chance may be orders of magnitude lower.", "collisions_per_site_and_s_at_10_Pa": [5400.0, 4900.0, 4500.0], "log10_chance_per_collision_if_the_way_in_is_free": {"rev-vdW-DF2": [0.0, 0.0, 0.0], "r²SCAN+rVV10": [0.0, 0.0, 0.0], "optB88-vdW": [0.0, 0.0, 0.0], "RPBE": [-37.2, -31.9, -28.1], "range": [37.2, 31.9, 28.1], "range_without_RPBE": [0.0, 0.0, 0.0]}}}, "in_rev-vdW-DF2": {"apart": {"Rh(CH2CHCH2)3*": "Rh to 5 Rh; C to 1 Rh (×5)"}, "along_the_path": {"before": {"eV_against_the_top_on_the_structures_mesh": -0.29, "parting_C18–H20_Å": 1.16, "bonded": "Rh to 5 Rh; C to 1 Rh (×3); C to 2 Rh (×2); H to 1 Rh"}, "top": {"eV_against_the_top_on_the_structures_mesh": 0.0, "parting_C18–H20_Å": 1.63, "bonded": "Rh to 5 Rh; C to 1 Rh (×3); C to 2 Rh (×2); H to 1 Rh"}, "after": {"eV_against_the_top_on_the_structures_mesh": -0.43, "parting_C18–H20_Å": 2.49, "bonded": "Rh to 5 Rh; C to 1 Rh (×3); C to 2 Rh (×2); H to 2 Rh"}}, "at_the_top": {"bonds_to_the_slab_Å": {"Rh1–Rh(s)": [2.71, 2.75, 2.76, 2.78, 2.8], "C2–Rh(s)": [2.26], "C5–Rh(s)": [2.18], "C13–Rh(s)": [2.12], "C15–Rh(s)": [2.34, 2.43], "C18–Rh(s)": [2.08, 2.11], "H20–Rh(s)": [1.59]}, "own_bonds_Å": {"C2–C5": 1.43, "Rh1–C7": 2.12, "C5–C7": 1.47, "Rh1–C10": 2.23, "C10–C13": 1.45, "C13–C15": 1.43, "Rh1–C21": 2.17, "C18–C21": 1.46, "Rh1–C23": 2.18, "C21–C23": 1.41}, "bader_charge_e": 0.2, "bader_charges_e": {"Rh1": 0.3, "C2": -0.15, "C5": -0.06, "C7": -0.08, "C10": -0.08, "C13": -0.08, "C15": -0.16, "C18": -0.2, "C21": -0.06, "C23": -0.05}, "work_function_eV": {"the_layer_alone": 6.81, "with_it": 5.99}, "wavenumbers_cm-1": "703i 103 114 118 128 137 159 170 208 213 248 278 282 287 301 336 352 376 386 388 458 480 495 568 591 634 669 711 722 735 764 878 888 894 914 917 924 927 962 971 976 1009 1030 1042 1076 1083 1159 1172 1178 1185 1218 1223 1339 1357 1365 1396 1414 1424 1429 1463 1975 2850 2960 2976 2980 2997 3004 3011 3038 3046 3076 3080 3092 3106 3124", "to_the_nearest_spectators_Å": ["H20–C(l) 2.35", "H22–C(l) 2.36", "H14–O(l) 2.36"], "structure_Å": "Rh1 0.00 0.00 0.86; C2 1.71 3.89 1.44; H3 2.62 3.64 2.00; H4 1.32 4.89 1.61; C5 0.73 2.86 1.32; H6 -0.31 3.20 1.24; C7 0.97 1.55 1.94; H8 2.03 1.32 2.03; H9 0.52 1.53 2.95; C10 -1.54 0.09 2.48; H11 -1.68 -0.94 2.81; H12 -1.04 0.69 3.24; C13 -2.77 0.69 1.99; H14 -3.69 0.09 2.05; C15 -2.89 2.11 1.88; H16 -3.90 2.51 2.04; H17 -2.08 2.68 2.33; C18 -0.77 -2.80 1.37; H19 -1.32 -2.98 2.30; H20 0.07 -4.15 1.00; C21 0.46 -2.03 1.46; H22 1.21 -2.31 0.71; C23 0.92 -1.16 2.47; H24 2.00 -0.95 2.49; H25 0.41 -1.05 3.42; Rh(s) -0.23 1.34 -1.54; Rh(s) 0.33 -1.28 -1.61; Rh(s) 2.14 0.42 -0.85; Rh(s) -2.36 0.94 -0.07; Rh(s) -1.85 -1.80 -0.11; Rh(s) 1.57 3.11 -0.68; Rh(s) -2.89 3.55 -0.07; Rh(s) -1.16 -4.38 0.01; C(l) -1.52 -5.85 1.37; C(l) 3.18 -3.61 0.78; O(l) -5.96 -0.01 1.44"}}, "notes": ["Rh(CH2CHCH2)3* is bound differently on the clean face (Rh to 5 Rh; C to 1 Rh (×3); C to 2 Rh (×3); H to 1 Rh (×2)), so the two faces' values are of unlike states.", "In RPBE the reactant lies above the free molecule at this structure, so barriers and rates from that state mean little there."], "doubts": ["The barrier to getting through the layer from the gas has no estimate here, and may be what limits this step.", "Some of these results are doubtful; see the notes after them."], "notes_on_the_results": {"doubts": ["In rev-vdW-DF2 1 of 6 starts of Rh(CH2CHCH2)3* didn't stay as they were. The lowest of those became Rh(CH2CHCH2)2* + CH2CHCH2*, 0.32 eV below the given state, which may be short-lived.", "In rev-vdW-DF2 2 of 4 starts of Rh(CH2CHCH2)3* on the clean face didn't stay as they were. The lowest of those became Rh(CH2CHCH2)2* + CH2CHCH2*, 0.73 eV below the given state, which may be short-lived.", "On PET-MAD 13 of 112 starts of Rh(CH2CHCH2)3* on the clean face broke up, so it may split as it lands. Its state is only the lowest that stayed whole."]}, "run_times": ["a search for a fragment's layers with the learned potential PET-MAD (192 atoms): 8,826 s on 16 vCPUs (AMD EPYC).", "anneals by molecular dynamics, and relaxations with a learned potential, and not DFT (146 atoms): 90 s on one shared H100.", "relaxations with a learned potential, and not DFT (146 atoms): 2 s on one shared H100.", "rev-vdW-DF2 relaxation of a slab in our DFT code, 4 runs (146 atoms): 480 to 1,630 s each on 16 vCPUs (AMD EPYC, Intel Xeon).", "rev-vdW-DF2 single point on a slab in our DFT code, with a search for lower electronic states, 3 runs (146 to 171 atoms): 99 to 459 s each on 16 vCPUs (AMD EPYC).", "a search for a fragment's poses with the learned potential PET-MAD (145 atoms): 4,305 s on 16 vCPUs (Intel Xeon).", "a search for a step's saddles with the learned potential PET-MAD, 2 runs (145 to 171 atoms): 3,057 to 3,676 s each on 16 vCPUs (AMD EPYC).", "a search for a fragment's poses among spectators with the learned potential PET-MAD (171 atoms): 2,146 s on 16 vCPUs (Intel Xeon).", "rev-vdW-DF2 search for a saddle and its ends in our DFT code, with the learned potential PET-MAD choosing the steps (171 atoms): 2,299 s on 16 vCPUs (AMD EPYC).", "r²SCAN+rVV10 single point on a slab in our DFT code, with a search for lower electronic states, 2 runs (146 to 171 atoms): 263 to 283 s each on 16 vCPUs (AMD EPYC).", "optB88-vdW single point on a slab in our DFT code, with a search for lower electronic states, 2 runs (146 to 171 atoms): 92 to 268 s each on 16 vCPUs (AMD EPYC, Intel Xeon).", "RPBE single point on a slab in our DFT code, with a search for lower electronic states, 2 runs (146 to 171 atoms): 121 to 132 s each on 16 vCPUs (AMD EPYC).", "rev-vdW-DF2 force constants of an adsorbate by finite differences in our DFT code, 5 runs (171 atoms): 1,547 to 6,375 s each on 16 vCPUs (AMD EPYC, Intel Xeon)."]}